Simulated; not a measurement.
{"formula": "Cs6HI3Cl2", "space_group": "C2/m", "property": "relaxed structure and formation energy", "method": {"name": "r²SCAN+rVV10", "program": "dft"}, "notes": ["A learned potential took the relaxation's first steps, and DFT finished it. No distortion of lower symmetry was looked for, except any that an order of spins or orbitals brings, so the crystal may be unstable against one.", "The values with spin–orbit coupling rest on a further run, with no atom moved. All the others leave it out.", "The hull is built from a list of measured and predicted phases of these elements, in the same method. Most of those were relaxed by a learned potential and then loosely by DFT, which in a few left the potential's cell as it was.", "A label such as Cs1 counts that element's sites, in the structure's order.", "The formation energy is relative to bcc Cs, H₂ molecules, solid I₂ and Cl₂ molecules.", "Our list of phases has no other structure of this formula, so none was compared.", "The gap in r²SCAN+rVV10 is typically 20 to 30% too narrow, by our tests."], "values": {"formation_energy_eV_per_atom": -1.678, "energy_above_hull_meV_per_atom": 53, "cohesive_energy_eV_per_atom": 2.84, "band_gap_eV": 3.65, "gap_is_direct": false, "least_direct_gap_eV": 3.69, "density_g_per_cm3": 3.71, "volume_Å3_per_atom": 46.66, "magnetic_order": "none", "formation_energy_with_spin_orbit_eV_per_atom": -1.672, "band_gap_with_spin_orbit_eV": 3.64, "least_direct_gap_with_spin_orbit_eV": 3.69, "dimensions_of_bonding": 3, "is_polar": false, "nearest_neighbours_Å": {"Cs–H": 3.32, "Cs–Cl": 3.47, "Cs–I": 3.76}, "neighbours": {"Cs1": "1 H at 3.36 Å, 2 Cl at 3.48 Å and 3 I (2 at 3.79 and 1 at 3.85 Å) [CsHCl₂I₃ octahedron, uneven bonds, angles 84 to 96°]", "Cs2": "1 H at 3.32 Å, 2 Cl at 3.47 and 3.48 Å and 3 I (2 at 3.76 and 1 at 3.82 Å) [CsHCl₂I₃ octahedron, uneven bonds, angles 82 to 97°]", "H": "6 Cs (4 at 3.32 and 2 at 3.36 Å)", "I1": "6 Cs (4 at 3.76 and 2 at 3.85 Å)", "I2": "6 Cs (2 at 3.76, 2 at 3.79 and 2 at 3.82 Å)", "Cl": "6 Cs (2 at 3.47 and 4 at 3.48 Å)"}, "lowest_mixture_of_other_formulas": [{"formula": "CsI", "space_group": "Pm-3m", "share_of_atoms": 0.5, "formation_energy_eV_per_atom": -1.802, "structure_is_from": "the Materials Project"}, {"formula": "CsCl", "space_group": "Pm-3m", "share_of_atoms": 0.333, "formation_energy_eV_per_atom": -2.341, "structure_is_from": "the Materials Project"}, {"formula": "CsH", "space_group": "Pm-3m", "share_of_atoms": 0.167, "formation_energy_eV_per_atom": -0.3, "structure_is_from": "the Materials Project"}], "energy_above_that_mixture_meV_per_atom": 53}, "structure": {"cell": {"a": 8.808, "b": 15.23, "c": 8.85, "beta": 109.4}, "sites": [["Cs", "4i", 0.2492, 0, 0.7827], ["Cs", "8j", 0.2303, 0.1604, 0.2107], ["H", "2a", 0, 0, 0], ["I", "2d", 0, 0.5, 0.5], ["I", "4h", 0, 0.1728, 0.5], ["Cl", "4g", 0, 0.3347, 0]], "relaxed_in": "r²SCAN+rVV10", "before_relaxation": {"source": "a calculated one from the Alexandria database", "space_group": "C2/m", "cell": {"a": 8.993, "b": 15.568, "c": 9.132, "beta": 109.17}, "sites": [["Cs", "4i", 0.2508, 0, 0.7797], ["Cs", "8j", 0.2343, 0.1619, 0.2176], ["H", "2a", 0, 0, 0], ["I", "2d", 0, 0.5, 0.5], ["I", "4h", 0, 0.1699, 0.5], ["Cl", "4g", 0, 0.334, 0]]}}, "notes_on_the_results": {"notes": ["The CsH in the mixture lies 7 meV per atom below a measured form, which is in space group Fm-3m (COD 9008622).", "No moments survive from a start with parallel spins.", "The band gap is indirect, from the zone-boundary point k = (0, 0, 0.5) to the zone-boundary point k = (0.5, 0.5, −0.5). The least direct gap lies at the zone-boundary point k = (0.5, 0.5, −0.5). Here k is in the reciprocal axes of the conventional cell."], "on_the_method": {"known_error": "On compounds with a large volume per atom in our tests, it missed measured formation enthalpies by 0.06 eV per atom and volumes by 1.7% on average. Its competing phases and elements may have used any of our builds. Put on one zero, their energies agreed within 0.13 meV per atom in nine of ten, but about one magnetic run in fifty ended in another state."}}, "run_times": {"relaxation_and_ground_state": ["The learned potential PET-MAD, first guess at the structure, which DFT may not use (12 atoms): 10 s on 4 vCPUs (AMD EPYC).", "r²SCAN+rVV10 single point (12 atoms, 3×3×3 k-mesh, spin-polarised): 10 s on 16 vCPUs (Intel Xeon).", "r²SCAN+rVV10 single point (12 atoms, 16 k-points): 14 s on 4 vCPUs (Intel Xeon).", "r²SCAN+rVV10 relaxation, 2 runs (12 atoms): 9 s (84 k-points, 2 steps) and 15 s (3×3×3 k-mesh, 6 steps) on 16 vCPUs (Intel Xeon).", "r²SCAN+rVV10 single point with band energies, 2 runs (12 atoms, 3×3×3 k-mesh): 16 s (bands at 37 k-points) and 23 s (bands at 51 k-points) on 16 vCPUs (Intel Xeon).", "r²SCAN+rVV10 single point with band energies (12 atoms, 3×3×3 k-mesh, bands at 10 k-points): 22 s on 4 vCPUs (AMD EPYC).", "r²SCAN+rVV10+SOC single point with band energies (12 atoms, 16 k-points, bands at 9 k-points): 10 s on 16 vCPUs (Intel Xeon).", "Together these used 25 vCPU-minutes."]}}